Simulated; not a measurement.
{"formula": "BaSnF6", "space_group": "Fm-3m", "property": "phonon spectrum", "method": {"name": "harmonic phonons by finite displacements in r²SCAN", "program": "Our DFT code for the forces and phonopy 4.13 for the interpolation, with our own scripts for the force constants and sums", "known_error": "In our tests of r²SCAN, 11 of 136 crystals with a measured structure had an imaginary mode, and in 7 crystals whose lowest mode was at 20i to 73i cm⁻¹, VASP's lay within 9 cm⁻¹ of it."}, "notes": ["The LO–TO splitting is from Born charges and ε∞ found by perturbation theory in our DFT code with r²SCAN.", "The optical frequencies at Γ are without the shift of the longitudinal modes.", "The zone's boundary is listed only where a wave doubles the cell.", "A negative frequency is an imaginary one.", "The values leave out spin–orbit coupling.", "The remaining notes are on the crystal's structure and ground state.", "The gap of a halide in r²SCAN is typically 25 to 35% too narrow, by our tests."], "caution": "Some of these results are doubtful; see the notes after them.", "structure": {"cell": {"a": 9.119}, "sites": [["Ba", "4a", 0, 0, 0], ["Sn", "4b", 0.5, 0.5, 0.5], ["F", "24e", 0.2837, 0, 0]], "relaxed_in": "r²SCAN", "starting_structure": "a calculated one from the Alexandria database"}, "values": {"has_imaginary_modes": null, "highest_frequency_cm-1": 610, "optical_frequencies_at_gamma_cm-1": [-9, -9, -9, 119, 119, 119, 134, 134, 134, 226, 226, 226, 236, 236, 236, 475, 475, 546, 546, 546, 601], "highest_longitudinal_frequency_at_gamma_cm-1": 607, "frequencies_at_zone_boundary_cm-1": {"X": [-6, 22, 22, 42, 49, 49, 116, 116, 116, 138, 139, 139, 213, 213, 230, 246, 246, 269, 474, 532, 547, 547, 550, 597], "L": [22, 31, 31, 79, 79, 99, 104, 104, 123, 132, 142, 142, 218, 218, 229, 235, 235, 258, 467, 467, 551, 551, 596, 610]}, "dispersion_cm-1": {"(ζ, 0, 0)": {"ζ = 0": [-9, -9, -9, 0, 0, 0, 119, 119, 134, 134, 134, 160, 226, 226, 226, 236, 236, 252, 475, 475, 546, 546, 601, 607], "ζ = 1/6*": [-9, 7, 7, 7, 7, 35, 119, 119, 134, 134, 134, 155, 224, 224, 226, 238, 238, 252, 474, 475, 546, 546, 601, 607], "ζ = 1/4*": [-9, 10, 10, 14, 14, 51, 119, 119, 134, 135, 135, 150, 223, 223, 227, 239, 239, 253, 474, 476, 546, 546, 600, 606], "ζ = 1/2": [-7, 17, 17, 31, 31, 87, 118, 118, 121, 136, 137, 137, 218, 218, 228, 242, 242, 257, 474, 486, 546, 546, 595, 599], "ζ = 3/4*": [-5, 21, 21, 44, 44, 71, 112, 117, 117, 137, 139, 139, 215, 215, 230, 245, 245, 265, 474, 508, 547, 547, 574, 597], "ζ = 1": [-6, 22, 22, 42, 49, 49, 116, 116, 116, 138, 139, 139, 213, 213, 230, 246, 246, 269, 474, 532, 547, 547, 550, 597]}, "(ζ, ζ, 0)": {"ζ = 0": [-9, -9, -9, 0, 0, 0, 119, 119, 134, 134, 134, 160, 226, 226, 226, 236, 236, 252, 475, 475, 546, 546, 601, 607], "ζ = 1/4*": [10, 15, 17, 19, 49, 55, 115, 119, 134, 136, 137, 148, 223, 224, 224, 235, 242, 253, 471, 475, 546, 548, 599, 607], "ζ = 1/2": [28, 28, 28, 34, 79, 92, 104, 118, 119, 135, 138, 143, 219, 219, 221, 235, 252, 255, 467, 482, 548, 551, 597, 601], "ζ = 3/4*": [19, 38, 43, 45, 54, 63, 112, 116, 117, 138, 139, 142, 215, 215, 224, 242, 251, 264, 470, 502, 549, 549, 579, 596], "ζ = 1": [-6, 22, 22, 42, 49, 49, 116, 116, 116, 138, 139, 139, 213, 213, 230, 246, 246, 269, 474, 532, 547, 547, 550, 597]}, "(ζ, ζ, ζ)": {"ζ = 0": [-9, -9, -9, 0, 0, 0, 119, 119, 134, 134, 134, 160, 226, 226, 226, 236, 236, 252, 475, 475, 546, 546, 601, 607], "ζ = 1/8*": [3, 9, 9, 26, 26, 31, 118, 118, 134, 135, 135, 156, 225, 225, 227, 237, 237, 253, 473, 473, 547, 547, 600, 608], "ζ = 1/4": [14, 21, 21, 50, 50, 59, 115, 115, 133, 138, 138, 147, 222, 222, 227, 236, 236, 255, 471, 471, 549, 549, 598, 609], "ζ = 3/8*": [20, 28, 28, 70, 70, 84, 109, 109, 132, 134, 141, 141, 219, 219, 228, 236, 236, 257, 468, 468, 550, 550, 597, 610], "ζ = 1/2": [22, 31, 31, 79, 79, 99, 104, 104, 123, 132, 142, 142, 218, 218, 229, 235, 235, 258, 467, 467, 551, 551, 596, 610]}}, "density_of_states": {"bin_width_cm-1": 40, "percent_of_modes": [13, 9, 13, 14, 0, 16, 9, 0, 0, 0, 0, 6, 3, 8, 7, 2], "percent_imaginary": 0.2}, "mean_frequency_cm-1": null, "zero_point_energy_meV_per_atom": null, "vibrational_entropy_J_per_K_mol_atoms": null, "isochoric_heat_capacity_J_per_K_mol_atoms": null}, "ground_state": {"method": "r²SCAN", "program": "our DFT code", "energy_above_hull_meV_per_atom": 60, "magnetic_order": "none"}, "notes_on_the_results": {"notes": ["The force constants are from frozen waves at 8 distinct wavevectors, on a superlattice that is at least 25 Å across. One more wave was calculated, where the interpolation was imaginary. One further wave was calculated apart, and the interpolation doesn't use it.", "It isn't settled whether any mode is imaginary. The lowest calculated mode is 9i cm⁻¹ at Γ. That mode's stiffness is within the calculation's noise of zero. It has 100% of its kinetic energy on F. F moves furthest.", "The sums over the modes don't count as values, since they need every mode to be real, which is in doubt. With every imaginary mode, which is 0.2% of all, taken as a real one of the same size, the sums over the zone give a mean frequency of 236 cm⁻¹, a zero-point energy of 44.0 meV per atom, and at 298 K an entropy of 34.0 and a heat capacity of 21.5 J/(K·mol of atoms). The lowest gap in the spectrum runs from 160 to 213 cm⁻¹.", "The dispersion's lines are in the reciprocal axes of the conventional cell, and run from Γ up to the wave that doubles the primitive cell. A point with * is interpolated, which is least sure for the lowest branches, and can make a real mode imaginary. At ζ = 0 the longitudinal modes have their shift for that direction. Here the interpolation may well make the lowest modes too soft.", "The remaining notes are on the crystal's structure and ground state.", "The crystal lies 60 meV per atom above another structure of this formula, one from the Materials Project in space group R-3."]}, "run_times": {"this_property": ["Our DFT code, r²SCAN single point, 14 runs: from 9 s (8 atoms, 4×4×4 k-mesh) to 35 s (16 atoms, 32 k-points) on 4 vCPUs (Intel Xeon), summing to 5.7 min.", "Our DFT code, r²SCAN single point, 29 runs: from 14 s (24 atoms, 25 k-points) to 51 s (40 atoms, 25 k-points) on 16 vCPUs (Intel Xeon), summing to 11 min.", "Our DFT code, r²SCAN DFPT permittivity and Born charges with their ground state (8 atoms, 4×4×4 k-mesh, further k-points of its own for the field's response): 19 s on 4 vCPUs (Intel Xeon).", "phonopy, phonon spectrum and thermal properties from given force constants (8 atoms): 3 s on 4 vCPUs (AMD EPYC).", "phonopy, phonon density of states from given force constants (8 atoms): 4 s on 4 vCPUs (AMD EPYC).", "phonopy, phonon dispersion from given force constants (8 atoms): 2 s on 4 vCPUs (AMD EPYC).", "Together these used 3.4 vCPU-hours."]}}